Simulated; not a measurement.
{"formula": "Ba2BiIrO6", "space_group": "P-1", "property": "dielectric response", "method": {"name": "PBEsol+U (U = 2.5 eV on Ir) perturbation theory, at 0 K, in its magnetic order", "program": "dft", "known_error": "In our tests of PBEsol on magnetic insulators, nearly all with a U, the electronic permittivity was typically 17% above the measured one (17 crystals, whose mean errors ran from 5 to 40%), and the static one typically 15% off, mostly too high, and at worst by about 43% (19, many measured at room temperature), but no tested crystal had a moment on a 4d or 5d metal."}, "notes": ["The indices and the reflectance, at normal incidence, hold well below the gap and above the vibrations, and the polarisability is by Clausius and Mossotti's relation. A single permittivity is a mean over directions, and the single index and the reflectance follow from the mean electronic permittivity. The principal indices are listed lowest first, and the birefringence is their spread.", "Tensors have x along a and y in the plane of a and b, and a Born tensor is that of the atom at its site's listed position, with a row for each direction of the field. An element's sites are numbered in the structure's order.", "The listed frequencies are harmonic, at Γ and transverse, with each degenerate set given once. Stability away from Γ wasn't calculated.", "The remaining notes are on the crystal's structure and ground state.", "The crystal's structure is within 0.1 Å of space group R-3.", "The magnetic orders were compared without spin–orbit coupling, which is strong on Ir, and can change which is lowest.", "r²SCAN can choose the wrong magnetic order, or give one to a crystal that really has none."], "caution": "Some of these results are doubtful; see the notes after them.", "structure": {"cell": {"a": 5.953, "b": 5.959, "c": 5.962, "alpha": 60.95, "beta": 60.95, "gamma": 60.96}, "sites": [["Ba", "2i", 0.2514, 0.2514, 0.2515], ["Bi", "1a", 0, 0, 0], ["Ir", "1h", 0.5, 0.5, 0.5], ["O", "2i", 0.2287, 0.3105, 0.7301], ["O", "2i", 0.265, 0.7761, 0.687], ["O", "2i", 0.3132, 0.7272, 0.2241]], "relaxed_in": "r²SCAN", "starting_structure": "a calculated one from the Materials Project"}, "values": {"static_permittivity": 51.6, "electronic_permittivity": 14.0, "ionic_permittivity": 37.6, "refractive_index": 3.75, "principal_refractive_indices": [3.39, 3.726, 4.089], "birefringence": 0.699, "reflectance_below_the_gap": 0.335, "electronic_polarisability_Å3_per_formula_unit": 29.1, "static_permittivity_tensor": [[54.5, 6.4, 3.7], [6.4, 51.1, 2.1], [3.7, 2.1, 49.3]], "electronic_permittivity_tensor": [[13.2, 1.9, 1.5], [1.9, 14.4, 0.6], [1.5, 0.6, 14.5]], "born_charges_e": [{"site": "Ba", "mean": 2.82, "tensor": [[2.84, 0.01, 0.01], [0.06, 2.81, -0.07], [-0.01, 0.07, 2.82]]}, {"site": "Bi", "mean": 6.74, "tensor": [[6.58, 0.03, -0.49], [-0.45, 6.83, 0.5], [0.17, -0.69, 6.81]]}, {"site": "Ir", "mean": 7.05, "tensor": [[6.73, 0.05, -0.05], [-0.24, 7.28, -0.61], [-0.67, 0.34, 7.15]]}, {"site": "O1", "mean": -3.28, "tensor": [[-4.16, -1.31, 2.15], [-1.21, -2.57, 1.27], [1.9, 1.21, -3.12]]}, {"site": "O2", "mean": -3.19, "tensor": [[-1.37, -0.06, 0.05], [0.15, -5.01, -2.14], [0.4, -2.14, -3.18]]}, {"site": "O3", "mean": -3.25, "tensor": [[-3.97, 1.32, -1.94], [1.35, -2.29, 0.99], [-2.04, 1.03, -3.49]]}], "infrared_active_frequencies_cm-1": [92, 106, 106, 127, 134, 135, 225, 232, 262, 272, 301, 305, 419, 437, 442], "permittivity_that_each_adds": [5.76, 0.48, 0.48, 5.49, 7.05, 6.95, 0.54, 0.29, 0.47, 0.32, 1.02, 1.03, 2.92, 2.39, 2.41], "other_optical_frequencies_cm-1": [61, 68, 94, 113, 114, 175, 276, 309, 317, 422, 435, 677], "highest_polar_longitudinal_frequency_cm-1": 587}, "ground_state": {"method": "r²SCAN", "program": "dft", "energy_above_hull_meV_per_atom": 20, "magnetic_order": "antiferromagnetic"}, "notes_on_the_results": {"notes": ["In r²SCAN the gap is under 0.3 eV, so the crystal was relaxed again in PBEsol+U, with a U of 2.5 eV on Ir. These results are for that crystal, and the structure that is given is the one from which it began. The new cell is 1.7% smaller, and its gap on the k-mesh is 0.32 eV.", "The k-mesh may be coarse for the vibrations. It wasn't refined further, since a small error in their forces would change the static permittivity by under 4%.", "The least direct gap is only 0.42 eV in PBEsol+U, whose gaps are usually too narrow, and spin–orbit coupling is left out, so the electronic permittivity and the figures that follow from it may be far off.", "Of the 37.6 that the ions add to the mean permittivity, 7.05 comes from the vibration at 134 cm⁻¹ (kinetic energy 48% Bi, 24% O and 24% Ir), 6.95 from that at 135 cm⁻¹ (47% Bi, 25% Ir and 24% O) and 5.76 from that at 92 cm⁻¹ (61% Ba, 21% Ir and 15% O). The polar vibrations' mean frequency, weighted by what each adds and taken over inverse squares, is 138 cm⁻¹.", "The lowest optical vibration's kinetic energy is 85% O and 15% Ba, and the highest one's 100% O.", "The structure's symmetry forbids piezoelectricity.", "The remaining notes are on the crystal's structure and ground state.", "Without a U, the gap in r²SCAN of a compound with moments on an open d shell can be several times too narrow."]}, "run_times": {"this_property": ["PBEsol+U single point, 12 runs (20 atoms, spin-polarised): from 16 s (24 k-points, light settings) to 36 s (32 k-points) on 4 vCPUs (Intel Xeon), summing to 4.9 min.", "PBEsol+U single point, 2 runs (20 atoms, spin-polarised): 13 s (126 k-points) and 18 s (192 k-points) on 16 vCPUs (AMD EPYC).", "PBEsol+U search for the lowest filling of the orbitals, 2 runs (20 atoms, 12 k-points, spin-polarised, light settings): 11 to 72 s each on 4 vCPUs (Intel Xeon).", "PBEsol+U relaxation (20 atoms, 75 k-points, spin-polarised, 6 steps): 27 s on 16 vCPUs (AMD EPYC).", "PBEsol+U single point with band energies, 3 runs (20 atoms, 126 k-points, spin-polarised): from 15 s (bands at 30 k-points) to 44 s (bands at 260 k-points) on 16 vCPUs (AMD EPYC), summing to 75 s.", "PBEsol+U DFPT Γ-point phonons, permittivity and Born charges with their ground state (20 atoms, 126 k-points, spin-polarised): 69 min on 32 vCPUs (AMD EPYC).", "Together these used 38 vCPU-hours."]}}